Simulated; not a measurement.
{"formula": "La3MgAg", "space_group": "Cmcm", "property": "magnetic ground state among collinear orders", "method": {"name": "r²SCAN", "program": "dft", "known_error": "On metals with no moment on V to Ni or in an f shell in our tests, it told rightly whether a magnet has a net moment or is an antiferromagnet in 4 of 7, gave moments to 7 of 18 that have no magnetic order, and made weak magnets' moments several times too large. Its competing phases and elements may have used any of our builds. Put on one zero, their energies agreed within 0.13 meV per atom in nine of ten, but about one magnetic run in fifty ended in another state."}, "notes": ["The moments are spins alone, and a site's is that within a sphere whose radius is about 0.4 of its atom's shortest bond.", "A label such as La1 counts that element's sites, in the structure's order.", "The polarisation is averaged over about 0.1 eV."], "caution": "Some of these results are doubtful; see the notes after them.", "values": {"magnetic_order": "ferrimagnetic", "kind_of_order_is_decided_in_this_method": true, "net_moment_μB_per_formula_unit": 0.52, "magnetisation_T": 0.039, "site_moments_μB": {"La1": [0.22, -0.19], "La2": 0.18, "La3": [0.21, -0.16], "Mg": [0.06, -0.03], "Ag": [0.05, 0.0]}, "spin_polarisation_at_fermi_level_percent": 5, "list_of_orders": [{"order": "parallel spins (0.2 μB on only 1/3 of the La)", "energy_meV_per_magnetic_atom": -5.1}, {"order": "the ground state's order (spins opposed in none of the La1–La1 pairs at 3.71 Å, half of the La2–La3 pairs at 3.87 Å and half of the La1–La2 pairs at 3.91 Å)", "energy_meV_per_magnetic_atom": -4.1}, {"order": "parallel spins on La2 with La1 opposed (0.2 μB on only 1/3 of the La)", "energy_meV_per_magnetic_atom": -2.9}, {"order": "spins opposed in none of the La1–La1 pairs at 3.71 Å, all of the La2–La3 pairs at 3.87 Å and all of the La1–La2 pairs at 3.91 Å (0.2 μB on only 2/3 of the La)", "energy_meV_per_magnetic_atom": 0}]}, "structure": {"cell": {"a": 5.513, "b": 20.654, "c": 5.508}, "sites": [["La", "4c", 0, 0.0603, 0.25], ["La", "4c", 0, 0.2496, 0.25], ["La", "4c", 0, 0.4368, 0.25], ["Mg", "4c", 0, 0.8469, 0.25], ["Ag", "4c", 0, 0.6548, 0.25]], "relaxed_in": "r²SCAN", "starting_structure": "a calculated one from the Alexandria database"}, "ground_state": {"method": "r²SCAN", "program": "dft", "energy_above_hull_meV_per_atom": 57}, "notes_on_the_results": {"notes": ["By their coarse meshes of k-points, the list's energies can be several meV off.", "Spins are parallel out to 3.80 Å, and opposed in half of the La2–La3 pairs at 3.87 Å and in none of the La1–La3 pairs at 3.90 Å. DFT often gives a metal weak moments that the real one lacks, so this one's may not be real.", "This is the lowest state found from 21 collinear starts. The list's distances and energies, per La, are from rougher runs with fewer k-points, on the structure relaxed from parallel spins. With the full k-points, and relaxed only where that promised a gain, this state lies 4.2 meV per La below the state that parallel spins led to. Relaxing this order promised next to no gain, so its structure is the one to which the parallel start relaxed. Some spins of a parallel start turned over by themselves, so there is no relaxed parallel state to compare with. The list leaves out further states, from +0.2 up."]}}